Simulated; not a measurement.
{"formula": "Y4ZnAl3", "space_group": "P4/mmm", "property": "plasma frequency and Fermi velocity", "method": {"name": "r²SCAN", "program": "The DFT code and BoltzTraP2 26.3.1", "known_error": "In our tests on 28 metals, its plasma frequencies missed the measured ones by 13% in the median and were mostly too high, most of all in the magnets Fe and FeSn, at 1.7 and 2.6 times the measured."}, "notes": ["BoltzTraP2 interpolated the bands from 300 irreducible k-points. The sums over the Fermi surface are at 300 K, without spin–orbit coupling. The plasma frequency is Drude's, unscreened. All electrons are taken to have one mean free path λ, which isn't calculated. Correlations that make electrons heavier are left out."], "structure": {"cell": {"a": 3.563, "c": 14.639}, "sites": [["Y", "2g", 0, 0, 0.1204], ["Y", "2g", 0, 0, 0.3735], ["Zn", "1c", 0.5, 0.5, 0], ["Al", "1d", 0.5, 0.5, 0.5], ["Al", "2h", 0.5, 0.5, 0.2459]], "relaxed_in": "r²SCAN", "starting_structure": "a calculated one from the Alexandria database"}, "values": {"plasma_frequency_eV": 3.4, "rms_fermi_velocity_1e5_m_per_s": 4.94, "resistivity_times_mean_free_path_1e-16_ohm_m2": 22.4, "lowest_plasma_frequency_eV": 2.99, "highest_plasma_frequency_eV": 3.59, "resistivity_times_mean_free_path_along_best_axis_1e-16_ohm_m2": 20.4, "resistivity_times_mean_free_path_along_worst_axis_1e-16_ohm_m2": 27.9}, "ground_state": {"method": "r²SCAN", "program": "dft", "energy_above_hull_meV_per_atom": 22, "magnetic_order": "none"}, "notes_on_the_results": {"notes": ["The plasma frequency is 3.59 eV in the ab plane and 2.99 along c, with a root mean square of 3.40. On their own k-mesh, these sums have 0.42 states per eV and atom at the Fermi level.", "The resistivity times λ is 20.4 × 10⁻¹⁶ Ω m² in the ab plane and 27.9 along c, with a harmonic mean of 22.4."]}, "run_times": {"this_property": ["r²SCAN single point with band energies, 2 runs (8 atoms, 256 k-points): 12 s (bands at 56 k-points) and 14 s (bands at 128 k-points) on 4 vCPUs (AMD EPYC).", "r²SCAN single point with band energies, 3 runs (8 atoms, 256 k-points): from 6 s (bands at 300 k-points) to 11 s (bands at 320 k-points) on 16 vCPUs (AMD EPYC), summing to 27 s.", "BoltzTraP2, band interpolation and Boltzmann transport, 3 runs (8 atoms): from 5 s (8 bands, 56 irreducible k-points) to 6 s (9 bands, 128 irreducible k-points) on 4 vCPUs (Intel Xeon), summing to 16 s.", "Together these used 10 vCPU-minutes."]}}